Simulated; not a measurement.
{"reaction": "[Cu(OH)₂(H₂O)₃] + e⁻ ⇌ [Cu(OH)₂]⁻ + 3 H₂O", "what": "Reduction of Cu(II) with only water's ligands, at a net charge of 0, to Cu(I), with no proton", "about": "An equilibrium in water at 25 °C and infinite dilution, of the sort that decides what wet etches, cleans and polishes dissolve and keep in solution. A complex here has one central atom, and is given in its lowest form found, with whatever number of bound waters that has. Ions and ligands are crossed to fill series, so many of these species would really precipitate, polymerise or react further, or form too slowly to be seen, and none of that is considered.", "series": ["Reduction of M(II) with only water's ligands, at a net charge of 0, to M(I), with no proton", "Reduction of Cu(II) with only water's ligands, at a net charge of q, to Cu(I), with no proton"], "method": {"solvent": "There are two models of the water, both inside a continuum. The fuller one gives each solute 12 explicit outer waters, beyond any that are bound to its centre. The other has no outer waters. The continuum has no hydrogen bonds, and hydrates small or highly charged ions too weakly, so without outer waters a reaction that neutralises charge is often too favourable by many powers of ten.", "structures": "The learned potential OrbMol-v2, with a cheap continuum and corrections from DFT, searched the number of bound waters, the donors, the protons' places, the shape and the conformation. The lowest forms were then relaxed in B3LYP-D4 by PySCF, in C-PCM water with SMD's radii, with def2-SVP on H to F, def2-TZVP on heavier atoms (less the main groups' f functions), and diffuse functions on N, chalcogens and halogens. They were ranked by their free energy in ωB97M-V, the main method, less 8 kJ/mol for each bound water, which is our estimate of its gain from outer waters. The lowest was given outer waters, as were any close second and any likely form with one or two more bound waters, which may last only among outer ones. The lowest of those was then taken, by that method and the potential's vibrations, or by DFT's own where those were in doubt. It's used in every method. The model with no outer waters uses the form from which that cluster was begun, which needn't be its own lowest. Except under its clusters, a species is described below as it is with no outer waters.", "outer_waters": "The learned potential searched about 250 arrangements of the outer waters on that form, and B3LYP-D4 relaxed the whole of the likeliest cluster in which the solute keeps its protons and ligands. Its vibrations are from one-sided differences of DFT's forces, less the potential's estimate of their anharmonic error. A solute X has the chemical potential of X(H₂O)₁₂, less that of (H₂O)₁₂ at a twelfth of the liquid's concentration. One minimum so stands for the liquid's many arrangements. Bound waters may come off as it relaxes, which leaves more than 12 outer ones, and those further ones are subtracted at water's own chemical potential. The solute's conformation isn't searched again among the waters, so it may keep an inner hydrogen bond that they would really open. A free ligand, or an ion with only water's ligands, usually has the mean of two or three independent searches. Any CCSD(T) value with outer waters is ωB97M-V's, plus what CCSD(T) changes in the reaction without them, in which each proton is for this counted as H₃O⁺ less H₂O. There is none if a species has another form among the waters.", "free_energies": "All methods share the terms for nuclear motion: a rigid rotor with B3LYP-D4's unscaled harmonic vibrations, from differences of its forces, with Grimme's free-rotor entropy for modes under about 100 cm⁻¹. Small imaginary wavenumbers, which waters' nearly free turns often give, count as real. The terms include the spin's multiplicity and the symmetry number, which for a complex and its clusters is that of its donors on the nearest ideal polyhedron, halved if it's chiral and its ligand isn't. A linear complex has the whole molecule's, if that is larger. Other forms, conformers and orbital degeneracy aren't counted. Solutes are at 1 mol/L, and water is the pure liquid.", "energies": "Final energies are single points by PySCF, in the def2-TZVPD basis with density fitting, in SMD's continuum of water at 25 °C, with SMD18's radii for Br and I and at least 2 Å for each metal. Elements past Kr have def2's scalar-relativistic core potentials, and there is no other relativity, no spin–orbit coupling and no counterpoise correction. The second continuum is C-PCM, with 1.2 times the van der Waals radii (1.32 Å for H, and at least 2.4 Å for metals) and no surface tensions. The values in a vacuum are on the same structures. There most ions with two or more negative charges don't bind their last electrons, which only the basis holds in. Open shells are unrestricted. Several fillings of the centre's open shell were tried where its levels lie close.", "water": "With outer waters, a water molecule's chemical potential is the step from (H₂O)₁₂ to (H₂O)₁₃, by the means of about 16 searches of each. Without them, it's that of one molecule in the continuum, at 55.34 mol/L.", "protons": "With outer waters, the proton's chemical potential is calculated, as the step from (H₂O)₁₂ to H⁺(H₂O)₁₂. Without them it isn't calculated: its hydration free energy is −1112.5 kJ/mol, which Tissandier and colleagues derived from measurements (as given by Kelly, Cramer and Truhlar, J. Phys. Chem. B 111, 408).", "electrons": "The electron is at the standard hydrogen electrode, with H₂ gas at 1 bar calculated in the same method.", "properties": "Charges, spins and Wiberg's bond orders are of ωB97M-V's orbitals in SMD, in intrinsic atomic orbitals that are built on the free atoms' Hartree–Fock orbitals. The frontier levels are that calculation's too, where the lowest empty one is often a diffuse state, and the dipole is about the centre of mass.", "tests": "Of 464 species that were searched again with twice the starts, 13 came out over 14 kJ/mol lower with outer waters, which is 2.5 powers of ten in a constant, and 13 as much higher. The largest fall was 25 kJ/mol. Of 925 searches of outer waters on ions that had several, 1 ended over 25 kJ/mol above their middle one, or the lower of two. Such a stray is left out, but wouldn't be noticed in a complex with a ligand, which nearly always has only one. In 189 reactions with no outer waters, ωB97M-V/def2-QZVPPD was 2.9 kJ/mol from the main method on average (4.2% of their free energies' mean size). In 189 reactions with no outer waters, ωB97M-V by Psi4 was 0.9 kJ/mol from the main method on average (1.3% of their free energies' mean size).", "runs": "The runs below include those on rival forms, whose warnings needn't apply to the forms that are used."}, "results": [{"model": "with 12 outer waters", "equation": "[Cu(OH)₂(H₂O)₃] + e⁻ ⇌ [Cu(OH)₂]⁻ + 3 H₂O", "known_error": "Against 76 potentials that were measured, or follow from measured constants, ωB97M-V's values with 12 outer waters were 0.20 V off on average (34% of their mean size), with a mean error of +0.12. The other methods' average misses were: PBE0-D3(BJ) 0.19, r²SCAN-D4 0.31, CCSD(T) 0.08 (on 12). Between like-charged cases that differ only in the ion or the ligand, the 104 changes were off by 35% of their measured mean size, and 96% of the 83 of 0.2 V or more had the right sign. Within one oxidation state, the 46 changes were off by 14% of their measured mean size, and 100% of the 35 of 0.2 V or more had the right sign. The check of ωB97M-V, whose marks were 0.3 V, 50% and 85%, was passed. For the 5 with this case's charges, the mean error was +0.05, with a standard deviation of 0.33. For the 12 with this ion, the mean error was −0.09, with a standard deviation of 0.09. For the 47 with only water's ligands, the mean error was +0.14, with a standard deviation of 0.27.", "scatter": "Independent searches of one solute's outer waters scatter by about 6 kJ/mol, which here is a standard deviation of about 0.05 in the value.", "standard potential against the hydrogen electrode, in V": {"ωB97M-V": -0.06, "PBE0-D3(BJ)": 0.09, "r²SCAN-D4": -0.2}, "agreement": "The 3 methods differ in sign, and span 0.29. They share the structures and the model of the water, whose errors aren't in that spread."}, {"model": "with no outer waters", "equation": "[Cu(OH)₂(H₂O)₃] + e⁻ ⇌ [Cu(OH)₂]⁻ + 3 H₂O", "known_error": "Against 76 potentials that were measured, or follow from measured constants, ωB97M-V's values with no outer waters were 0.47 V off on average (83% of their mean size), with a mean error of +0.43. The other methods' average misses were: PBE0-D3(BJ) 0.36, r²SCAN-D4 0.27, LC-ωPBE-D3(BJ) 0.44, CCSD(T) 0.29 (on 12). Between like-charged cases that differ only in the ion or the ligand, the 104 changes were off by 29% of their measured mean size, and 99% of the 83 of 0.2 V or more had the right sign. Within one oxidation state, the 46 changes were off by 18% of their measured mean size, and 100% of the 35 of 0.2 V or more had the right sign. The check of ωB97M-V, whose marks were 0.3 V, 50% and 85%, was missed. For the 5 with this case's charges, the mean error was +0.32, with a standard deviation of 0.23. For the 12 with this ion, the mean error was +0.38, with a standard deviation of 0.18. For the 47 with only water's ligands, the mean error was +0.43, with a standard deviation of 0.37.", "standard potential against the hydrogen electrode, in V": {"ωB97M-V": 0.51, "PBE0-D3(BJ)": 0.36, "r²SCAN-D4": 0.17, "LC-ωPBE-D3(BJ)": 0.6}, "agreement": "The 4 methods agree in sign, and span 0.43, or 84% of ωB97M-V's value. They share the structures and the model of the water, whose errors aren't in that spread.", "in_another_continuum": {"ωB97M-V in C-PCM": 0.45}}], "free_energy's_parts_kJ_per_mol, with H₂ as the reductant": {"ωB97M-V energy in a vacuum": 1383.8, "ωB97M-V SMD solvation": -224.2, "the protons' cited hydration": -1112.5, "B3LYP-D4 nuclear motion, with spin and symmetry": -96.0, "total with no outer waters": -49.0, "ωB97M-V change to the model with outer waters": 54.8, "total with 12 outer waters": 5.8}, "species": [{"species": "[Cu(OH)₂(H₂O)₃]", "spin": "doublet", "spins_tried": ["doublet"], "ωB97M-V_⟨S²⟩": 0.752, "coordination_number": 5, "shape": "square pyramidal", "opposite_each_other": ["H₂O and H₂O", "OH and OH"], "bonds_to_the_centre": [{"donor": "OH", "B3LYP-D4_lengths_Å": [1.898, 1.9], "ωB97M-V_bond_orders": [0.3, 0.29]}, {"donor": "H₂O", "B3LYP-D4_lengths_Å": [2.128, 2.128, 2.382], "ωB97M-V_bond_orders": [0.14, 0.14, 0.06]}], "ωB97M-V_charges_e": {"Cu": 1.42, "H₂O, on average": 0.06, "OH, on average": -0.8}, "ωB97M-V_spin_on_the_centre": 0.75, "most_positive_proton": {"on": "O", "ωB97M-V_charge_e": 0.43, "B3LYP-D4_bond_length_Å": 0.971}, "ωB97M-V_levels_eV": {"highest filled": -9.711, "lowest empty": 0.035}, "ωB97M-V_dipole_D": 4.19, "ωB97M-V_SMD_solvation_energy_kJ_per_mol": -161.6, "B3LYP-D4_zero_point_energy_kJ_per_mol": 254.4, "symmetry_number": 2, "searched": {"relaxations by the learned potential": 264, "constitutions ranked by DFT": 10, "forms that DFT began to relax": 8}, "other_forms": [{"form": "[Cu(OH)₂(H₂O)₂]", "spin": "doublet", "shape": "square planar", "donors": {"OH": 2, "H₂O": 2}, "free_energy_above_it_with_no_outer_waters_kJ_per_mol": {"ωB97M-V": -0.5, "PBE0-D3(BJ)": -3.4, "r²SCAN-D4": -0.1, "LC-ωPBE-D3(BJ)": -5.4}}, {"form": "[Cu(OH)₂(H₂O)]", "spin": "doublet", "shape": "T-shaped", "donors": {"OH": 2, "H₂O": 1}, "free_energy_above_it_with_no_outer_waters_kJ_per_mol": {"ωB97M-V": 14.8, "PBE0-D3(BJ)": 7.7, "r²SCAN-D4": 18.4, "LC-ωPBE-D3(BJ)": 4.4}}], "B3LYP-D4_harmonic_wavenumbers_cm⁻¹": "92i 56 67 71 102 137 141 147 170 178 189 197 222 234 294 298 358 422 435 460 516 537 556 768 808 1565 1571 1572 3746 3747 3762 3814 3815 3824 3824 3841", "B3LYP-D4_atoms_Å": "Cu 0.000 0.000 0.000; O 1.540 0.003 -1.468; O -1.278 -0.683 -1.228; O -0.623 2.280 -0.295; O 1.350 0.386 1.277; O -1.453 -0.332 1.519; H -0.971 2.426 -1.189; H 2.255 0.602 -1.195; H -0.966 -0.587 -2.139; H -2.164 -0.885 1.154; H 0.949 0.597 2.132; H 0.166 2.842 -0.246; H -1.104 -0.828 2.278; H 1.251 0.327 -2.337", "its_clusters_with_outer_waters": [{"hydrogen_bonds_given_to_the_outer_waters": 7, "hydrogen_bonds_taken_from_them": 5, "ωB97M-V_charge_on_them_e": -0.1, "B3LYP-D4_bonds_to_the_centre_Å": {"OH": [1.933, 1.937], "H₂O": [2.068, 2.1, 2.37]}, "ωB97M-V_chemical_potential_less_that_with_no_outer_waters_kJ_per_mol": -30.3}, {"hydrogen_bonds_given_to_the_outer_waters": 8, "hydrogen_bonds_taken_from_them": 6, "ωB97M-V_charge_on_them_e": -0.11, "B3LYP-D4_bonds_to_the_centre_Å": {"OH": [1.932, 1.942], "H₂O": [2.075, 2.082, 2.428]}, "ωB97M-V_chemical_potential_less_that_with_no_outer_waters_kJ_per_mol": -29.7}], "the_first_cluster's_B3LYP-D4_atoms_Å": "Cu 0.000 0.000 0.000; O 1.996 -0.986 -2.862; O -1.334 -0.037 -1.405; O 0.156 2.087 -0.183; O 1.437 0.035 1.293; O -1.672 -0.078 1.677; H -0.527 2.393 -0.830; H 2.435 -0.769 -2.008; H -1.042 -0.593 -2.144; H -2.483 -0.314 1.186; H 1.451 0.884 1.758; H 1.030 2.311 -0.604; H -1.747 0.872 1.914; H 1.868 -0.107 -3.290; O 0.317 -2.041 -0.105; H -0.455 -2.571 -0.421; H 0.550 -2.361 0.798; O -1.775 2.396 -2.071; H -2.675 2.671 -1.841; H -1.714 1.398 -1.867; O -3.358 -1.245 -0.332; H -2.631 -0.727 -0.817; H -4.195 -0.989 -0.747; O -0.895 1.978 -4.657; H -1.237 1.065 -4.812; H -1.281 2.233 -3.786; O -0.361 -2.271 -3.428; H -0.797 -2.714 -2.673; H 0.487 -1.885 -3.097; O -1.224 2.620 2.192; H -1.882 3.307 2.010; H -0.648 2.603 1.397; O 1.256 -2.288 2.470; H 0.554 -2.281 3.137; H 1.357 -1.328 2.180; O 3.343 -0.016 -0.585; H 3.251 0.897 -0.926; H 2.694 -0.030 0.174; O 2.445 2.502 -1.538; H 2.840 3.384 -1.602; H 2.183 2.244 -2.463; O 1.686 1.547 -3.934; H 0.755 1.730 -4.231; H 2.267 1.719 -4.710; O 3.351 2.016 -6.106; H 3.628 1.186 -6.525; H 4.183 2.436 -5.832; O -1.808 -3.324 -1.200; H -2.057 -4.226 -0.946; H -2.537 -2.731 -0.891; O -1.855 -0.598 -4.971; H -1.789 -0.944 -5.874; H -1.315 -1.217 -4.416"}, {"species": "[Cu(OH)₂]⁻", "spin": "singlet", "coordination_number": 2, "shape": "linear", "bonds_to_the_centre": [{"donor": "OH", "B3LYP-D4_lengths_Å": [1.853, 1.853], "ωB97M-V_bond_orders": [0.29, 0.29]}], "ωB97M-V_charges_e": {"Cu": 0.65, "OH, on average": -0.83}, "most_positive_proton": {"on": "O", "ωB97M-V_charge_e": 0.367, "B3LYP-D4_bond_length_Å": 0.969}, "ωB97M-V_levels_eV": {"highest filled": -8.386, "lowest empty": 0.893}, "ωB97M-V_dipole_D": 2.63, "ωB97M-V_SMD_solvation_energy_kJ_per_mol": -293.4, "B3LYP-D4_zero_point_energy_kJ_per_mol": 62.4, "B3LYP-D4_symmetric_stretch_of_the_bonds_to_the_centre_cm⁻¹": 469, "symmetry_number": 2, "searched": {"relaxations by the learned potential": 264, "constitutions ranked by DFT": 5, "forms that DFT began to relax": 6}, "B3LYP-D4_harmonic_wavenumbers_cm⁻¹": "103 168 172 469 568 679 683 3794 3794", "B3LYP-D4_atoms_Å": "Cu 0.000 0.000 0.000; O -1.089 -1.408 -0.516; O 1.173 1.343 0.503; H 0.785 1.860 1.224; H -1.747 -1.093 -1.154", "its_clusters_with_outer_waters": [{"hydrogen_bonds_given_to_the_outer_waters": 2, "hydrogen_bonds_taken_from_them": 4, "ωB97M-V_charge_on_them_e": -0.38, "B3LYP-D4_bonds_to_the_centre_Å": {"OH": [1.853, 1.857]}, "ωB97M-V_chemical_potential_less_that_with_no_outer_waters_kJ_per_mol": -10.3}, {"hydrogen_bonds_given_to_the_outer_waters": 2, "hydrogen_bonds_taken_from_them": 4, "ωB97M-V_charge_on_them_e": -0.38, "B3LYP-D4_bonds_to_the_centre_Å": {"OH": [1.854, 1.855]}, "ωB97M-V_chemical_potential_less_that_with_no_outer_waters_kJ_per_mol": -0.5}, {"hydrogen_bonds_given_to_the_outer_waters": 1, "hydrogen_bonds_taken_from_them": 4, "ωB97M-V_charge_on_them_e": -0.41, "B3LYP-D4_bonds_to_the_centre_Å": {"OH": [1.858, 1.863]}, "ωB97M-V_chemical_potential_less_that_with_no_outer_waters_kJ_per_mol": -17.2}], "the_first_cluster's_B3LYP-D4_atoms_Å": "Cu 0.000 0.000 0.000; O -0.508 -1.093 -1.413; O 0.638 1.019 1.410; H 0.122 0.921 2.232; H -0.840 -0.576 -2.174; O -3.956 -1.425 -3.000; H -4.163 -2.081 -3.682; H -3.518 -1.938 -2.271; O 2.112 3.189 1.763; H 1.530 2.396 1.561; H 3.020 2.833 1.686; O 1.628 -2.552 -1.898; H 0.808 -1.977 -1.770; H 1.906 -2.398 -2.813; O 1.591 -1.307 4.330; H 2.124 -1.025 3.542; H 2.204 -1.265 5.078; O 3.584 -1.812 -0.090; H 4.095 -1.068 -0.481; H 2.888 -2.039 -0.753; O 1.378 3.138 4.399; H 2.166 2.967 4.937; H 1.713 3.203 3.466; O 2.818 -0.326 2.104; H 3.023 -0.937 1.354; H 1.991 0.173 1.816; O -2.588 -2.614 -0.959; H -1.750 -2.060 -1.097; H -2.326 -3.527 -1.150; O -0.237 0.838 4.231; H 0.386 0.084 4.334; H 0.325 1.638 4.343; O 5.021 0.453 -0.919; H 5.968 0.288 -1.045; H 4.957 0.947 -0.067; O 4.529 1.677 1.518; H 5.250 1.768 2.160; H 3.973 0.914 1.839; O -1.834 0.237 -3.627; H -2.617 -0.352 -3.493; H -1.465 -0.031 -4.481"}], "run_times": ["a search by a learned potential (OrbMol-v2, with a cheap continuum), with single points by B3LYP-D4 in C-PCM water in PySCF, 3 runs (3 to 14 atoms): 18 to 159 s each on 8 vCPUs (AMD EPYC).", "relaxation of the likeliest forms by B3LYP-D4 in C-PCM water, in PySCF, 3 runs (14 to 17 atoms): 155 to 454 s each on 8 vCPUs (AMD EPYC, Intel Xeon).", "a search by a learned potential (OrbMol-v2, with a cheap continuum), with single points and forces by B3LYP-D4 in C-PCM water in PySCF, 2 runs (11 to 17 atoms): 88 to 213 s each on 8 vCPUs (AMD EPYC).", "relaxation of the likeliest forms by B3LYP-D4 in C-PCM water, in PySCF, 3 runs (3 to 11 atoms): 17 to 88 s each on 4 vCPUs (AMD EPYC).", "vibrations by B3LYP-D4 in C-PCM water, in PySCF, 5 runs (2 to 11 atoms): 5 to 238 s each on 4 vCPUs (AMD EPYC, Intel Xeon).", "def2-TZVPD single points in PySCF, in four functionals in SMD water, and in ωB97M-V also in C-PCM and a vacuum, 7 runs (2 to 14 atoms): 5 to 269 s each on 4 vCPUs (AMD EPYC, Intel Xeon).", "vibrations by B3LYP-D4 in C-PCM water, in PySCF (14 atoms): 157 s on 16 vCPUs (AMD EPYC).", "a search for forms with more bound waters by a learned potential (OrbMol-v2, with a cheap continuum), with single points by B3LYP-D4 in C-PCM water in PySCF, 2 runs (11 to 17 atoms): 41 to 45 s each on 8 vCPUs (AMD EPYC).", "a search of outer waters by a learned potential (OrbMol-v2, with a cheap continuum), 9 runs (41 to 53 atoms): 390 to 1,582 s each on 32 vCPUs (AMD EPYC, Intel Xeon).", "relaxation with outer waters by B3LYP-D4 in C-PCM water, in PySCF, 9 runs (41 to 53 atoms): 433 to 1,552 s each on 16 vCPUs (AMD EPYC, Intel Xeon).", "def2-TZVPD single points in PySCF, in three functionals in SMD water, 6 runs (47 to 53 atoms): 893 to 1,485 s each on 16 vCPUs (AMD EPYC, Intel Xeon).", "vibrations with outer waters by B3LYP-D4 in C-PCM water, in PySCF, 9 runs (41 to 53 atoms): 1,049 to 1,940 s each on 32 vCPUs (AMD EPYC, Intel Xeon).", "def2-TZVPD single points in PySCF, in three functionals in SMD water, 3 runs (41 atoms): 1,044 to 1,298 s each on 8 vCPUs (AMD EPYC, Intel Xeon).", "relaxation by B3LYP-D4 in C-PCM water, in PySCF (2 atoms): 17 s on 4 vCPUs (AMD EPYC)."]}